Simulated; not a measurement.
{"formula": "NdMg2Ag", "space_group": "Fm-3m", "property": "optical response and colour of a metal", "method": {"name": "r²SCAN", "program": "our DFT code", "known_error": "In our tests on 21 metals, its reflectance near 633 nm missed the measured one by 4 percentage points in the median, but by 19 to 28 in copper, TiN and AuAl₂, and in an earlier test by 38 in VN."}, "notes": ["The spectrum is that of independent particles, without local fields or spin–orbit coupling. The free electrons' damping isn't calculated, but taken as 0.1 eV. The transitions between bands are smeared by 0.1 eV, and their lifetimes, which would smooth peaks and dips, are left out.", "A reflectance is a flat surface's at normal incidence, and the colour is that of its mirror reflection in daylight. They and ε are means over polarisations. The film is free-standing and has that mean ε, and the sunlight is AM1.5G. The sphere is far smaller than the wavelength, and a value for a range is a mean over photon energy. The dip is the lowest clear local minimum from 390 to 750 nm, and its place is only rough.", "r²SCAN puts the filled d bands of Ag too high, so any transitions from them begin too low, in a true metal by some tenths of an eV. The 4f electrons of Nd are held in the core, so every transition from or to them is missing.", "The lowest plasmon is taken as the first energy at which ε₁ rises through zero with an ε₂ under 2, or under 5 if that zero is sharp. The strongest peak of energy loss can lie far higher. Over 8 eV ε₁ often grazes zero, so the plasmon can be many eV wide, and another zero could have counted. Its energy hasn't been tested against measurement.", "The remaining notes are on the crystal's structure and ground state.", "A real form can lie above another if it is made at high pressure or temperature. DFT can also misrank two forms, as r²SCAN puts rutile above anatase, and hcp Co above bcc.", "Nd is calculated as trivalent, with its 4f electrons held in the core, so their moment and levels are left out. Its PAW file is pslibrary's, regenerated with an added f projector that was set by agreement with VASP."], "caution": "The crystal's structure or ground state is in some doubt; see the notes after the results.", "structure": {"cell": {"a": 7.133}, "sites": [["Nd", "4a", 0, 0, 0], ["Mg", "8c", 0.25, 0.25, 0.25], ["Ag", "4b", 0.5, 0.5, 0.5]], "relaxed_in": "r²SCAN", "starting_structure": "a calculated one from the Materials Project"}, "values": {"unscreened_plasma_energy_of_free_electrons_eV": 2.76, "lowest_plasmon_eV": 10.75, "interband_onset_eV": null, "reflectance_percent": {"450 nm": 52, "550 nm": 52, "633 nm": 43, "650 nm": 44}, "permittivity_at_633_nm": {"ε1": 3.2, "ε2": 13}, "dip_in_reflectance": {"wavelength_nm": 630, "reflectance_percent": 43}, "interband_ε2": {"0.5 eV": 54, "0.75 eV": 35, "1 eV": 26, "1.25 eV": 22, "1.5 eV": 20, "2 eV": 14, "3 eV": 7.4, "5 eV": 8.4}, "colour_CIELAB": {"L*": 76, "a*": -7, "b*": -2, "C*": 7}, "sunlight_absorbed_by_an_opaque_piece_percent": 47, "daylight_through_a_10_nm_film_percent": 27, "absorption_of_a_small_sphere_in_water_um2_per_um3": {"400 to 700 nm": 21, "700 to 1350 nm": 7.2}, "mean_interband_ε2_from_800_to_2500_nm": 29}, "ground_state": {"method": "r²SCAN", "program": "our DFT code", "energy_above_hull_meV_per_atom": 123, "magnetic_order_without_4f_moments": "none"}, "notes_on_the_results": {"notes": ["The mean ε₁ first rises through zero at 1.78 eV, but with an ε₂ of 13 that is too damped to count as a plasmon. The lowest zero that is sharp, or has little loss, is the plasmon at 10.75 eV.", "Up to 8 eV, the mean ε₂ of the transitions between bands has local peaks of 19 at 2.3 eV and 12 at 4.1 eV. It is already over 1 at 0.3 eV, the lowest energy that is looked at, so no onset is given. A clear window, in which it stays under 1 just above the plasmon, is looked for only where the plasmon lies under 5 eV.", "Between 0.5 and 5 eV, a small sphere of it in water absorbs with its most prominent peak at 4.32 eV, where its cross-section for each volume is 51 μm² per μm³ and ε is −0.99 + 8.4i. By 5 eV that cross-section has risen further, to 62. The sphere's plasmon needs ε₁ near −3.5 and a small ε₂.", "The remaining notes are on the crystal's structure and ground state.", "The crystal lies 123 meV per atom above another structure of this formula, one from Alexandria in space group Cmcm."]}, "run_times": {"this_property": ["Our DFT code, r²SCAN single point with independent-particle optics (4 atoms, 9×9×9 k-mesh, 32 empty bands): 77 s on 4 vCPUs (AMD EPYC)."]}}